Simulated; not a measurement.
{"formula": "BaV2SbO8", "space_group": "P-3", "property": "Bader charges", "method": {"name": "r²SCAN+U (U = 1 eV on V), with Bader's analysis of the density", "program": "our DFT code", "known_error": "In our tests on over 100 crystals, our DFT code's and VASP's mean charges of an element differed by 0.01 e in the median, and by about 0.3 e at most, in perchlorates, where our DFT code's match a calculation with all the electrons."}, "notes": ["Sites are numbered by element in the order of the structure's list, and are given only where an element's atoms differ by 0.05 e or more.", "A Bader charge is not an oxidation state: in a salt it's usually smaller, and in an alloy it also counts how the atoms share the space.", "Our own script averages the atoms' charges, and gives any maximum of the density on a bond between two like atoms of a non-metal or metalloid to those atoms.", "Electrons between the atoms, as in an electride, count as an atom's unless the density has a maximum there.", "The values leave out spin–orbit coupling.", "The remaining notes are on the crystal's structure and ground state.", "r²SCAN+U can choose the wrong magnetic order, or give one to a crystal that really has none."], "caution": "The crystal's structure or ground state is in some doubt; see the notes after the results.", "values": {"mean_charges_e": {"Ba": 1.69, "V": 2.23, "Sb": 2.89, "O": -1.13}, "charges_of_unlike_sites_e": {"O1": -1.01, "O2": -1.17}, "mean_basin_volumes_Å3": {"Ba": 24.8, "V": 7.9, "Sb": 10.1, "O": 16.8}}, "structure": {"cell": {"a": 5.353, "c": 7.458}, "sites": [["Ba", "1a", 0, 0, 0], ["V", "2d", "1/3", "2/3", 0.2627], ["Sb", "1b", 0, 0, 0.5], ["O", "2d", "1/3", "2/3", 0.0417], ["O", "6g", 0.0633, 0.3229, 0.3309]], "relaxed_in": "r²SCAN+U (U = 1 eV on V)", "starting_structure": "a calculated one from the Alexandria database"}, "ground_state": {"method": "r²SCAN+U", "program": "our DFT code", "energy_above_hull_meV_per_atom": 97, "magnetic_order": "ferromagnetic", "kind_of_order_is_decided_in_this_method": false}, "notes_on_the_results": {"notes": ["The remaining notes are on the crystal's structure and ground state.", "The magnetic order is undecided, since the lowest states are too close to rank with confidence.", "The crystal comes out as a metal with its U, which suits insulators: a U favours moments, and an order of charges or orbitals that would open a gap can be missed."]}, "run_times": {"this_property": ["Our DFT code, r²SCAN+U single point with Bader charges (12 atoms, 486 k-points, spin-polarised): 32 s on 16 vCPUs (AMD EPYC)."]}}